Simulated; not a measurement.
{"material": "amorphous Zr₅₄Y₄₆ oxynitride with 5% N", "nominal_atomic_percent": {"N": 3.17, "O": 60.16, "Y": 16.87, "Zr": 19.8}, "how_its_cells_were_made": "The learned potential PET-MAD-S 1.6 cooled 6 melts of about 101 atoms (starting temperature 3900 to 4400 K) at 90 to 820 K/ps, with its pressure corrected to DFT's, to 45% of their starting temperature, and then to 300 K in a few ps. VASP, in r²SCAN+rVV10 without spin, then relaxed each glass's atoms and volume at 0 K. Springs kept the hot anions from pairing. So fast a quench leaves more disorder than a real glass has, and the composition may really crystallise or unmix.", "cell": "Number 1 of 6. One cell's values scatter about the glass's.", "atoms_in_the_cell": {"N": 3, "O": 61, "Y": 17, "Zr": 20}, "structure": {"method": "A learned potential's quench, last relaxed in r²SCAN+rVV10 by our DFT code.", "cubic_cell_side_angstrom": 11.11, "positions_angstrom": {"N": [[8.81, 7.52, 4.12], [9.83, 7.63, 0.71], [3.01, 4.8, 3.37]], "O": [[5.7, 8.28, 4.74], [9.94, 4.24, 3.72], [5.58, 7.41, 10.25], [8.56, 7.81, 8.6], [7.59, 9.38, 1.07], [7.03, 4.58, 2.93], [4.3, 2.07, 3.28], [7.24, 1.98, 1.59], [3.32, 9.18, 9.81], [5.66, 10.23, 9.88], [6.44, 9.54, 7.55], [0.5, 8.64, 2.79], [8.85, 11.01, 8.54], [10.44, 10.54, 4.33], [1.99, 7.28, 0.68], [0.68, 5.41, 1.71], [0.21, 9.13, 9.67], [4.73, 10.42, 3.95], [2.18, 1.06, 9.62], [0.78, 6.33, 4.68], [1.8, 1.36, 2.29], [3.08, 4.41, 6.62], [2.31, 10.45, 0.88], [3.46, 7.82, 3.06], [1.28, 2.75, 4.73], [9.02, 3.14, 8.04], [1.52, 3.29, 0.49], [8.6, 5.56, 10.14], [0.48, 4.99, 7.19], [10.7, 10.46, 1.13], [0.33, 10.59, 7.45], [0.29, 5.61, 10.01], [10.17, 1.88, 10.18], [9.0, 9.47, 6.24], [4.54, 1.19, 8.68], [11.02, 7.65, 7.32], [4.57, 1.27, 0.71], [3.2, 1.7, 6.3], [7.2, 1.06, 6.6], [0.92, 2.25, 7.63], [5.28, 3.85, 5.24], [6.29, 3.96, 10.98], [5.95, 7.44, 2.06], [7.74, 10.42, 3.62], [1.81, 8.45, 5.82], [2.25, 10.62, 4.13], [10.12, 1.43, 6.08], [8.91, 5.05, 6.18], [3.96, 5.53, 0.54], [5.91, 4.13, 7.91], [9.38, 3.86, 1.03], [2.93, 7.0, 8.12], [8.16, 2.23, 4.54], [10.4, 1.64, 2.53], [7.17, 1.37, 9.87], [6.61, 5.93, 5.36], [3.18, 4.15, 9.4], [3.78, 6.73, 5.48], [4.95, 10.0, 1.46], [3.81, 9.52, 7.03], [5.78, 6.91, 7.7]], "Y": [[7.27, 3.27, 6.38], [8.23, 3.23, 10.31], [9.25, 9.02, 2.44], [5.44, 3.29, 1.69], [7.75, 7.67, 10.7], [4.11, 7.94, 0.75], [10.8, 8.34, 5.11], [6.7, 0.18, 0.5], [10.67, 3.63, 5.84], [7.29, 7.95, 6.26], [1.83, 8.98, 8.08], [9.88, 5.86, 8.22], [0.85, 3.4, 2.66], [1.24, 0.75, 5.87], [0.77, 1.26, 0.17], [5.1, 6.15, 3.61], [5.19, 5.21, 9.78]], "Zr": [[6.43, 0.36, 8.33], [3.66, 0.32, 2.51], [2.11, 5.04, 10.93], [9.83, 9.34, 8.16], [3.74, 0.03, 10.37], [3.65, 8.97, 5.06], [2.91, 2.49, 8.15], [4.94, 8.57, 8.53], [1.85, 6.54, 2.99], [6.15, 9.25, 3.01], [0.61, 10.88, 2.84], [10.18, 1.47, 8.25], [8.74, 2.77, 2.67], [8.38, 5.59, 4.22], [8.61, 0.29, 5.23], [4.95, 5.39, 6.6], [1.89, 6.24, 6.53], [3.42, 3.21, 4.76], [0.55, 8.69, 0.46], [10.15, 5.64, 0.45]]}}, "density": {"method": "The volume that VASP's r²SCAN+rVV10 gave after the learned potential's quench.", "known_error": "It was 4% from the measured density (root mean square) in 45 oxide glasses and dense films.", "g_per_cm3": 5.27}, "thermal_conductivity": {"method": "Calculated by the harmonic theory of Allen and Feldman, in r²SCAN+rVV10 without spin, by our plane-wave PAW DFT code. That relaxed the cell's atoms again at its volume, to 0.003 eV/Å, and found its force constants by perturbation theory, at 500 eV and Γ. They were interpolated to 4×4×4 wavevectors, with the long-ranged forces of the Born charges. A mode's diffusivity sums its couplings to the others by the heat flux, and we gave that sum's delta function a Gaussian's standard deviation of 1 meV, which is four spacings of the lower half of the modes. The modes have Bose–Einstein statistics, and the structure is frozen at every temperature. Anharmonicity, the long free paths of sound waves, any electrons' heat and a film's interfaces are left out.", "known_error": "It usually reads low, and it failed its check on films. For about 55 bulk oxide glasses at room temperature, it gave a median 0.8 of the measured value, and 0.65 to 1.1 for eight in ten. About a quarter of those were measured as diffusivities, which we multiplied by our own heat capacities. For 19 oxide and nitride films the median was 0.8 too, but that range was 0.5 to 1.6, and it predicted the changes between one laboratory's films no better than assuming none. In–Zn and In–Ga–Zn oxides read 0.45 to 0.75, and no oxide of Hf or Zr could be checked. Other temperatures are nearly unchecked, and the cold values can be much lower still, as Si₃N₄'s was at 100 K.", "cautions": ["Some of these results are doubtful; see the notes after them."], "at_300_k_w_per_m_k": 0.994, "along_x_y_and_z_at_300_k_w_per_m_k": [0.985, 0.96, 1.04], "by_temperature_w_per_m_k": {"100 K": 0.529, "150 K": 0.719, "200 K": 0.848, "250 K": 0.935, "300 K": 0.994, "400 K": 1.06, "500 K": 1.1, "600 K": 1.13}, "notes_on_the_results": {"cautions": ["In this cell, some interpolated modes away from Γ are imaginary, and are left out."]}}, "dielectric_response": {"method": "Perturbation theory in r²SCAN+rVV10 by our DFT code, on a shifted 2×2×2 mesh, with the ions' part from the harmonic modes at Γ. One soft mode can dominate that part in a cell.", "known_error": "These weren't themselves checked against measurements. In 356 oxide cells both constants were a median 2% above those of a method in VASP, whose static constant erred by about 25% against measured oxides. That one was 1.6 to 1.8 times too high for five of nine films with much La or Zr, and only 0.4 to 0.6 of the four highest measured constants, those of Nb₂O₅, SrTa₂O₆, LaLuO₃ and a bismuth borate.", "electronic_dielectric_constant": 4.44, "static_dielectric_constant": 23.6, "mean_born_charges_e": {"N": -3.04, "O": -2.54, "Y": 3.85, "Zr": 4.93}}, "notes_on_the_results": {"remarks": ["3 of the 6 melts showed Bragg peaks at first, and ended amorphous only when cooled again, faster."]}, "run_times": ["r²SCAN+rVV10 relaxation, perturbation theory with a field and Allen–Feldman sums in our DFT code (101 atoms): 634 s on 16 vCPUs (AMD EPYC)."]}